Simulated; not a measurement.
{"formula": "K3Tl(SeO4)2", "space_group": "P-3m1", "property": "Bader charges", "method": {"name": "r²SCAN, with Bader's analysis of the density", "program": "our DFT code", "known_error": "In our tests on over 100 crystals, our DFT code's and VASP's mean charges of an element differed by 0.01 e in the median, and by about 0.3 e at most, in perchlorates, where our DFT code's match a calculation with all the electrons."}, "notes": ["A Bader charge is not an oxidation state: in a salt it's usually smaller, and in an alloy it also counts how the atoms share the space.", "Our own script averages the atoms' charges, and gives any maximum of the density on a bond between two like atoms of a non-metal or metalloid to those atoms.", "The values leave out spin–orbit coupling.", "The remaining notes are on the crystal's structure and ground state.", "The gap in r²SCAN is typically 20 to 30% too narrow, by our tests.", "With spin–orbit coupling a gap in r²SCAN is usually too narrow, so it needn't be nearer the real one than the gap without."], "structure": {"cell": {"a": 6.019, "c": 8.155}, "sites": [["K", "1a", 0, 0, 0], ["K", "2d", "1/3", "2/3", 0.3108], ["Tl", "1b", 0, 0, 0.5], ["Se", "2d", "1/3", "2/3", 0.803], ["O", "2d", "1/3", "2/3", 0.0029], ["O", "6i", 0.1848, 0.8152, 0.7306]], "relaxed_in": "r²SCAN", "starting_structure": "a calculated one, made by putting other elements into a structure from the Materials Project or the Crystallography Open Database and relaxing it with the learned potential PET-OMat"}, "values": {"mean_charges_e": {"K": 0.89, "Tl": 0.85, "Se": 2.93, "O": -1.17}, "mean_basin_volumes_Å3": {"K": 21.1, "Tl": 28.1, "Se": 8.5, "O": 18.4}}, "ground_state": {"method": "r²SCAN", "program": "our DFT code", "energy_above_hull_meV_per_atom": 35, "magnetic_order": "none"}, "run_times": {"this_property": ["Our DFT code, r²SCAN single point with Bader charges (14 atoms, 144 k-points): 24 s on 4 vCPUs (Intel Xeon)."]}}